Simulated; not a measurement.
{"property": "capture of carriers at a defect's level", "host": "germanium", "formula": "Ge", "space_group": "Fd-3m", "defect": "S on a site of Ge next to an interstitial O", "symbol": "S_Ge–O_i", "level": "(+2/+1)", "series": ["Capture at the levels of S_Ge–O_i in germanium", "Capture at the (+2/+1) level of S_Ge in germanium, alone and with a neighbouring defect", "Capture at the (+2/+1) level of O_i in germanium, alone and with a neighbouring defect"], "method": "Every value is calculated by DFT, and not measured, in our plane-wave PAW DFT code. Each is under its method's name: the screened hybrid HSE06; DD-r²SCAN, which is r²SCAN with a share of 1/ε∞ = 0.065 of unscreened exact exchange; the middle-range hybrid HISS; or plain r²SCAN, whose gap is too narrow. The cell has 216 sites, on the measured lattice (at 298 K, doi:10.1107/S0021889875010965), with a shifted 2×2×2 k-mesh and smooth cutoffs centred on 510 eV (HSE06 and HISS) and 540 eV (DD-r²SCAN and r²SCAN). The defect's runs and the band edges take large frozen cores for Ge. Each charge's start came from a search of many sites, shapes and spins in r²SCAN and HSE06, on an earlier build. HSE06 relaxed those starts. To find two states that a downhill path joins, one charge's structure is then given the other charge and relaxed. Each method relaxed both states at those spins, and followed each along the line through the minima, with closed shells kept unpolarised. Lower electronic states were searched for at both minima's structures, and not at the other points. The points take a looser SCF tolerance than the default, which moved a test's energy by under 0.2 meV. Where the carrier leaves its orbital on the defect, the difference of the two curves is extended as a straight line. Levels have Kumagai and Oba's correction (Phys. Rev. B 89, 195205), and count from that method's own band edges. Cross-sections follow Alkauskas, Yan and Van de Walle (Phys. Rev. B 90, 075202), on each method's anharmonic curves. All take HSE06's electron–phonon coupling with the bands within 26 meV of the edge, uncorrected for the cell's charge, and a point charge's Sommerfeld factor at HSE06's harmonic mean mass. That analysis is by our own code. There is no spin–orbit coupling, dispersion term, vibrational entropy or narrowing of the gap by vibrations.", "lab_check": {"result": "This kind missed most of the marks that were set before it was compared with measurements. Only its levels passed. The figures are HSE06's, mostly for Si, Ge and GaN, and no gate oxide or silicon nitride was checked.", "levels": "Passed in HSE06 and DD-r²SCAN, and missed in the other two. 55 of 57 were found, and missed by 0.13 eV on average (10% of the gap), and by up to 0.67. DD-r²SCAN's missed by 0.13, HISS's by 0.18 and r²SCAN's by 0.28. Differences within a host missed by 0.14 eV, which is 90% of their mean size, though those over 0.2 eV had the right sign in 93% of pairs. The only three in oxides (Ga₂O₃ and ZnO) were all about 0.4 eV too shallow (34 to 71% of their depth). HSE06's gaps of GaN and AlN are 8% too narrow, and the other hybrids' 5 to 16% too wide. Oxides' gaps may be further off.", "relaxation_energies": "Missed. 20 were too large by 0.17 eV on average (53% of the measured mean), as an offset and not a factor, and the other hybrids' were larger still. In GaN about 0.07 eV of that comes from how the measured ones are defined. Changes within a host were good to 28%, and those over 0.1 eV had the right sign in 96% of pairs. Ten phonon energies were 37% too low, largely as they leave out the ions beyond the cell.", "light": "Missed. All 16 energies were too low, by 0.45 eV on average (17%; DD-r²SCAN's missed by 12% and HISS's by 11%) and by up to 1.3 in ZnO, though changes over 0.2 eV within a host all had the right sign. Ten widths in GaN were within 11% on average, but their order was unreliable.", "cross_sections": "Missed badly. 30 of 44 got a value. The 16 that release under three times their relaxation energy were off by a median factor of 10, and by up to 10⁵. The other 14 were off by a median factor of about 6,000, and by up to 10¹⁰ or more, nearly all too low, as were all 7 at attractive centres.", "barriers": "Missed. The cross-sections' own had a value for only 11, which missed by 0.02 eV on average, or as much as their size. Of the 16 classical barriers on the curves, 8 were under 0.1 eV, and the rest were 0.12 to 2.3 eV. So a high barrier or a small cross-section here doesn't show that the real capture is slow."}, "known_error": "A random sample, of 69 levels of 25 defects, was repeated in HSE06 in a cell about twice as large, at one k-point. In gaps over 2 eV the levels moved by 0.3% of the gap on average, the relaxation energies by 1.5% of their mean and the barriers by 5% of theirs. In narrower gaps those were 1.3%, 7% and 27%, the last mostly in a few cases. Cross-sections typically moved under twofold, but at worst by over 10⁵ (in Ge). By the later, fuller set of those repeats, about one in nine distances between the minima, and one in seven Huang–Rhys factors, moved by 10% or more. Searching 26 crossings in all coordinates changed their barriers by about 20% of their mean, and lowered 5 by over 0.1 eV. In a small cell, VASP's HSE06 repeated 172 sums of the two relaxation energies to 0.3% of their mean in the wider gaps, and to 0.5% in the narrower. In one more it ended in another electronic state, and was 55% higher. A barrier that rests on an extended curve is rough. Searching 61 defects again, with three times the random moves, found a lower state at 7 of their 183 stable charges (4%).", "definitions": "Q is the mass-weighted distance along the straight line from the higher charge's minimum (x = 0) to the lower's (x = 1). A charge's relaxation energy is its energy at the other's structure above its own minimum. Its phonon energy is from the cell's curvature along Q about that minimum, and its Huang–Rhys factor counts the phonons in its relaxation. A barrier on the curves is the least classical energy at which the two states meet, with the carrier at its band's edge. Tunnelling or a crossing off the line can make a real activation energy far lower, and a repulsive centre's field adds to it. Marcus's is (released − λ)²/4λ, for the mean relaxation energy λ, where the two are within twofold. A capture is inverted if it releases more than the final charge's relaxation energy. Light's energies are vertical ones, between the level and that band's edge. They're given where they lie in the gap and both charges keep the carrier on the defect, and don't show that it glows. A width is at half height, for a Gaussian. It takes one vibration along the line for all those in the cell, and so is narrower than they would give wherever soft and stiff ones both take part. A cross-section is for direct capture by many phonons alone, into one final structure, and is the coefficient over √(3kT/m), with the density-of-states mass. It leaves out capture through excited or hydrogen-like states, other vibrations, Auger capture and light, so a real one can be far larger. The carrier is taken to be in its band, though many oxides trap holes by themselves. A host's atom between the sites, with an empty site beside it, has sometimes just swung aside by about 1 Å, with its bonds whole. A small v is a vacancy.", "notes_with_values_in_HSE06_unless_they_name_another_method": ["Some of these results are doubtful; see the notes after them."], "band_gap_eV": {"HSE06": 0.79, "DD-r²SCAN": 0.7, "HISS": 1.06, "r²SCAN": 0.45}, "level_above_valence_band_eV": {"HSE06": 0.27, "DD-r²SCAN": 0.16, "HISS": 0.37, "r²SCAN": 0.05}, "distance_between_the_minima_u½Å": {"HSE06": 3.36, "DD-r²SCAN": 3.32, "HISS": 3.65, "r²SCAN": 2.97}, "longest_move_of_an_atom_Å": {"HSE06": 0.29, "DD-r²SCAN": 0.29, "HISS": 0.34, "r²SCAN": 0.24}, "states": [{"charge": 2, "net_spin_μB": 0, "structure_in_HSE06": "One O lies between the sites, with 2 Ge at 1.74 to 1.79 Å. One S lies on a 4-fold site of Ge, with 4 Ge at 2.40 to 2.55 Å and 1 O at 2.81 Å. Those two atoms are 2.81 Å apart. Of the host's other atoms, these have drawn apart: Ge–Ge from 2.45 to 3.28 Å.", "relaxation_energy_eV": {"HSE06": 0.25, "DD-r²SCAN": 0.23, "HISS": 0.31, "r²SCAN": 0.17}, "phonon_energy_meV": {"HSE06": 15, "DD-r²SCAN": 15, "HISS": 16, "r²SCAN": 14}, "Huang_Rhys_factor": {"HSE06": 16.0, "DD-r²SCAN": 16.0, "HISS": 19.0, "r²SCAN": 12.0}}, {"charge": 1, "net_spin_μB": 1, "structure_in_HSE06": "One O lies between the sites, with 2 Ge at 1.75 to 1.79 Å. One S lies 0.43 Å from a 4-fold site of Ge, with 4 Ge at 2.33 to 2.91 Å and 1 O at 2.80 Å. Those two atoms are 2.80 Å apart. Of the host's other atoms, these have drawn apart: Ge–Ge from 2.45 to 3.28 Å.", "relaxation_is_a_rough_one_from_an_extended_curve_in": "r²SCAN", "relaxation_energy_eV": {"HSE06": 0.09, "DD-r²SCAN": 0.1, "HISS": 0.2, "r²SCAN": 0.05}, "phonon_energy_meV": {"HSE06": 12, "DD-r²SCAN": 13, "HISS": 15, "r²SCAN": 11}, "Huang_Rhys_factor": {"HSE06": 7.4, "DD-r²SCAN": 7.7, "HISS": 14.0, "r²SCAN": 4.9}}], "electron_capture": {"reaction": "S_Ge–O_i(+2) + e⁻ → S_Ge–O_i(+1)", "centre": "attractive", "energy_released_eV": {"HSE06": 0.53, "DD-r²SCAN": 0.55, "HISS": 0.69, "r²SCAN": 0.4}, "barrier_on_the_curves_eV": {"HSE06": "not found, as the level stops moving", "DD-r²SCAN": "not found, as the level stops moving", "HISS": "not found, as the level stops moving", "r²SCAN": "not found, as too few points count"}, "Marcus's_barrier_eV": {"HISS": 0.19}, "emitted_light_eV": {"HSE06": 0.43, "DD-r²SCAN": 0.45, "HISS": 0.49}, "its_width_at_0_K_eV": {"DD-r²SCAN": 0.03}, "absorbed_light_that_frees_the_carrier_eV": {"HSE06": 0.78, "HISS": 1.01}, "no_cross_section": "No usable electron–phonon coupling was obtained."}, "hole_capture": {"reaction": "S_Ge–O_i(+1) + h⁺ → S_Ge–O_i(+2)", "centre": "repulsive", "energy_released_eV": {"HSE06": 0.27, "DD-r²SCAN": 0.16, "HISS": 0.37, "r²SCAN": 0.05}, "barrier_on_the_curves_eV": {"HSE06": 0.0, "DD-r²SCAN": 0.01, "HISS": 0.0, "r²SCAN": 0.01}, "Marcus's_barrier_eV": {"HISS": 0.01}, "emitted_light_eV": {"HISS": 0.05}, "absorbed_light_that_frees_the_carrier_eV": {"HSE06": 0.36, "DD-r²SCAN": 0.25, "HISS": 0.57}, "direct_multiphonon_cross_section_at_300_K_cm²": {"HSE06": 1.8e-15, "DD-r²SCAN": 9.9e-16, "HISS": 2.5e-15, "r²SCAN": 3.4e-16}, "its_range_among_the_hybrids_in_decades": 0.4, "in_HSE06": {"coupling_eV_per_u½Å": 0.0089, "coupling_taken_at": "S_Ge–O_i(+2)", "Sommerfeld_factor_at_300_K": 0.24, "coefficient_at_300_K_cm³_per_s": 3.5e-08, "cross_section_cm²": {"150 K": 2.1e-15, "450 K": 1.5e-15}, "its_activation_energy_near_300_K_eV": -0.01}}, "agreement_between_methods": {"the_level_lies": {"in the gap's lower half": "HSE06, DD-r²SCAN, HISS and r²SCAN"}, "the_electron's_capture_is": {"inverted": "HSE06, DD-r²SCAN, HISS and r²SCAN"}, "the_hole's_capture_is": {"inverted": "HSE06 and HISS", "not inverted": "DD-r²SCAN and r²SCAN"}, "range_of_λ_among_the_hybrids_as_percent_of_its_mean": 46}, "atoms_in_HSE06": {"orbital_that_takes_the_carrier": "By Löwdin's projections at x = 0.5 and one k-point, which can make like atoms differ, it has 33% on Ge4 (mostly p), 10% on S1 (mostly s) and 6% on Ge5 (mostly p), and 15% on the half of the atoms that is furthest from the defect.", "bonds_and_near_distances_that_change_most_Å_from_+2_to_+1": ["Ge4–S1 2.551 → 2.905", "Ge5–S1 2.551 → 2.457", "Ge1–S1 2.455 → 2.365", "Ge3–S1 2.400 → 2.329", "Ge8–Ge4 2.479 → 2.434", "Ge8–Ge9 2.477 → 2.440"], "columns": "atom | place at x = 0, in Å from the defect's middle | move to x = 1, in Å | moments at x = 0 and 1, in μB", "nearest_atoms": ["S1 | 0.99 0.99 -0.04 | 0.17 -0.15 0.18 | 0.00 0.10", "O1 | -0.99 -0.99 0.04 | 0.05 -0.01 0.01 | 0.00 0.00", "Ge1 | -0.35 -0.35 1.52 | 0.06 -0.03 0.02 | 0.00 0.01", "Ge2 | -2.22 -2.22 -0.41 | 0.02 0.03 0.00 | 0.00 0.00", "Ge3 | 2.36 2.36 1.37 | 0.07 -0.05 0.06 | 0.00 0.02", "Ge4 | -0.62 2.27 -1.55 | -0.05 0.00 -0.06 | 0.00 0.39", "Ge5 | 2.27 -0.62 -1.55 | 0.02 -0.01 0.07 | 0.00 0.02", "Ge6 | -0.64 -3.57 -1.64 | 0.00 0.01 0.00 | 0.00 0.00", "Ge7 | -3.57 -0.64 -1.64 | 0.02 0.03 -0.02 | 0.00 0.00", "Ge8 | -2.02 0.75 -2.92 | -0.05 0.07 -0.05 | 0.00 0.05", "Ge9 | -3.40 2.24 -4.34 | -0.05 0.01 -0.05 | 0.00 0.03"]}, "curves_in_HSE06": {"columns": "x | Q in u½Å | the cell's energy in eV above its own minimum, of S_Ge–O_i(+2) | of S_Ge–O_i(+1). Brackets mark a point that the curve leaves out, as one charge's electrons are changing their state there or before it, and a dash one that wasn't obtained.", "points": ["-1.90 | -6.39 | 2.693 | 2.712", "-1.56 | -5.23 | 1.481 | 1.535", "-1.16 | -3.91 | 0.676 | 0.760", "-0.69 | -2.33 | 0.196 | 0.305", "0.00 | 0.00 | 0.000 | 0.092", "0.25 | 0.84 | 0.019 | 0.068", "0.50 | 1.68 | 0.071 | 0.040", "0.75 | 2.52 | 0.150 | 0.012", "1.00 | 3.36 | 0.254 | 0.000", "1.88 | 6.32 | 0.767 | 0.179", "2.61 | 8.77 | 1.323 | 0.589", "3.53 | 11.84 | 2.168 | 1.369", "4.57 | 15.34 | (3.337) | 2.555"]}, "host_crystal": {"primitive_cell_Å": ["0.0000 2.8289 -2.8289", "-2.8285 -2.8288 0.0000", "0.0000 2.8289 2.8289"], "supercell_matrix": [[3, 6, 3], [3, 0, 3], [3, 0, -3]], "nearest_image_Å": 17, "means_over_directions_in_HSE06": {"optical_permittivity": 15.36, "static_permittivity": 15.4}, "masses_of_one_band_and_valley_in_HSE06": {"electron": {"density_of_states": 0.21, "harmonic_mean": 0.12}, "hole": {"density_of_states": 0.39, "harmonic_mean": 0.077}}}, "notes_on_the_results": {"notes_with_values_in_HSE06_unless_they_name_another_method": ["In HSE06, DD-r²SCAN and HISS the level stops moving along the line before it reaches the conduction band. An excited state, which an extended curve may follow, or other motions could still take it there, so this doesn't show that electrons are captured slowly.", "In HSE06, DD-r²SCAN and HISS the carrier moves to other atoms on the way to the conduction band, and the curves follow it. Its first orbital might still reach the band."]}, "run_times": ["HSE06 relaxation and search for lower electronic states in our DFT code, 3 runs (217 atoms): 53 to 84 s each on one H100.", "HSE06 in our DFT code: both charges' relaxations, the points of both curves, and the searches for lower electronic states (217 atoms): 760 s on one H100.", "HSE06 relaxation of the perfect supercell, and band edges in the primitive cell, in our DFT code (216 atoms): 19 s on one H200.", "HSE06 electron–phonon couplings with the band edges in our DFT code (217 atoms): 186 s on one H100.", "DD-r²SCAN in our DFT code: both charges' relaxations, the points of both curves, and the searches for lower electronic states (217 atoms): 1,028 s on one H100.", "DD-r²SCAN relaxation of the perfect supercell, and band edges in the primitive cell, in our DFT code (216 atoms): 22 s on one H200.", "HISS in our DFT code: both charges' relaxations, the points of both curves, and the searches for lower electronic states (217 atoms): 741 s on one H100.", "HISS relaxation of the perfect supercell, and band edges in the primitive cell, in our DFT code (216 atoms): 33 s on one H200.", "r²SCAN in our DFT code: both charges' relaxations, the points of both curves, and the searches for lower electronic states (217 atoms): 7,529 s on 32 vCPUs (Intel Xeon 6975P-C).", "r²SCAN relaxation of the perfect supercell, and band edges in the primitive cell, in our DFT code (216 atoms): 107 s on 32 vCPUs (AMD EPYC)."]}